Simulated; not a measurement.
{"formula": "Yb2Te4O11", "space_group": "C2/c", "property": "electric field gradients and quadrupole couplings", "method": {"name": "r²SCAN", "program": "dft", "known_error": "In our tests on 74 crystals, none a known magnet or with a U, 83 quadrupole couplings lay typically 10% from the measured ones, but small ones can be far off, and in four salts with nearly degenerate d orbitals Fe's Mössbauer splittings were mostly 1.6 to 3 times too large."}, "notes": ["The gradients are for atoms at rest. Vzz is the tensor's principal value of largest size. A coupling is the size of eQVzz/h, for the isotope's tabulated quadrupole moment Q (Stone, IAEA, INDC(NDS)-0833, 2021). A site's number counts its element's sites in the structure's order.", "Spin–orbit coupling is left out, which can move the gradients at and beside Yb and Te. In our tests it moved some heavy elements' by next to nothing, and Bi's in Bi₂Se₃ by over half.", "The gradients are those of the magnetic state, whose order, uneven filling of the orbitals or slight distortion can give a site a gradient or an asymmetry that the structure's symmetry forbids. Where it makes a site's atoms differ, the largest is given. An NQR line leaves out the hyperfine field of that order, which would split it.", "The remaining notes are on the crystal's structure and ground state.", "r²SCAN binds trivalent Yb too weakly, by about 0.6 eV for each Yb atom beyond its usual error, and divalent YbCl₂ by 0.4, in our tests against measurement. It also puts Yb's filled 4f levels too high, which narrows the gap of a compound of divalent Yb or closes it.", "Beside the open 4f shell of trivalent Ce, Eu or Yb, the gap in r²SCAN usually opens at the 4f levels, and was 4 to 8 times too narrow in our tests on five oxides.", "r²SCAN can choose the wrong magnetic order, or give one to a crystal that really has none."], "caution": "The crystal's structure or ground state is in some doubt; see the notes after the results.", "structure": {"cell": {"a": 12.311, "b": 5.088, "c": 16.045, "beta": 105.78}, "sites": [["Yb", "8f", 0.1193, 0.2483, 0.0364], ["Te", "8f", 0.1213, 0.2191, 0.6977], ["Te", "8f", 0.1285, 0.2202, 0.3753], ["O", "4e", 0, 0.6491, 0.25], ["O", "8f", 0.0226, 0.0781, 0.5944], ["O", "8f", 0.0695, 0.3958, 0.4556], ["O", "8f", 0.1478, 0.4434, 0.1661], ["O", "8f", 0.2086, 0.0447, 0.9485], ["O", "8f", 0.2455, 0.0614, 0.6255]], "relaxed_in": "r²SCAN", "starting_structure": "a measured one from the Crystallography Open Database"}, "values": {"sites": {"Yb": {"Vzz_1e21_V_per_m2": null}, "Te1": {"Vzz_1e21_V_per_m2": -50.1, "asymmetry": 0.45}, "Te2": {"Vzz_1e21_V_per_m2": -47.0, "asymmetry": 0.2}, "O1": {"Vzz_1e21_V_per_m2": 10.7, "asymmetry": 0.31, "Vzz_axis": "at 20° to its shortest bond (to Te)", "isotope": "17O", "quadrupole_coupling_size_MHz": 6.6, "highest_NQR_line_MHz": 1.94}, "O2": {"Vzz_1e21_V_per_m2": 10.9, "asymmetry": 0.08, "Vzz_axis": "towards a neighbouring Te", "isotope": "17O", "quadrupole_coupling_size_MHz": 6.72, "highest_NQR_line_MHz": 2.01}, "O3": {"Vzz_1e21_V_per_m2": 12.1, "asymmetry": 0.21, "Vzz_axis": "towards a neighbouring Te", "isotope": "17O", "quadrupole_coupling_size_MHz": 7.52, "highest_NQR_line_MHz": 2.24}, "O4": {"Vzz_1e21_V_per_m2": 12.1, "asymmetry": 0.12, "Vzz_axis": "towards a neighbouring Te", "isotope": "17O", "quadrupole_coupling_size_MHz": 7.47, "highest_NQR_line_MHz": 2.23}, "O5": {"Vzz_1e21_V_per_m2": 11.2, "asymmetry": 0.26, "Vzz_axis": "towards a neighbouring Te", "isotope": "17O", "quadrupole_coupling_size_MHz": 6.93, "highest_NQR_line_MHz": 2.05}, "O6": {"Vzz_1e21_V_per_m2": 10.1, "asymmetry": 0.65, "Vzz_axis": "towards a neighbouring Te", "isotope": "17O", "quadrupole_coupling_size_MHz": 6.23, "highest_NQR_line_MHz": 1.75}}}, "ground_state": {"method": "r²SCAN", "program": "dft", "energy_above_hull_meV_per_atom": 0, "magnetic_order": "ferromagnetic", "kind_of_order_is_decided_in_this_method": false}, "notes_on_the_results": {"notes": ["In 10²¹ V/m², Vzz comes out as −7.39 (asymmetry 0.77) at Yb. That isn't given as a value, since the f shell may be partly filled, and this calculation can't be relied on for which of its orbitals are filled.", "By Löwdin's projections, O3's p orbital along the axis of Vzz holds 1.45 electrons, and the two across it 1.78 each on average; O4's p orbital along the axis of Vzz holds 1.45 electrons, and the two across it 1.79 each on average; O5's p orbital along the axis of Vzz holds 1.47 electrons, and the two across it 1.78 each on average. These counts move charge from anions to cations, so they compare only between sites with like neighbours, and to about 0.03 electron. In our tests such counts followed large changes of a gradient, but not always those of about 10%.", "The remaining notes are on the crystal's structure and ground state.", "The magnetic order is undecided, since the lowest states are too close to rank with confidence.", "The ground state's band edges weren't searched for again with spin–orbit coupling, so its gap with that may be too wide."]}, "run_times": {"this_property": ["r²SCAN single point with electric field gradients, with its SCF unconverged (34 atoms, 108 k-points, spin-polarised): 9.1 min on 16 vCPUs (AMD EPYC).", "r²SCAN single point with electric field gradients (34 atoms, 108 k-points, spin-polarised): 8.8 min on 32 vCPUs (AMD EPYC).", "r²SCAN single point, with its SCF unconverged (34 atoms, 108 k-points, spin-polarised): 8.6 min on 16 vCPUs (AMD EPYC).", "r²SCAN single point (34 atoms, 108 k-points, spin-polarised): 13 min on 32 vCPUs (AMD EPYC).", "Together these used 16 vCPU-hours."]}}